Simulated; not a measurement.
{"material": "amorphous Ta₅₆Ge₃₃Ti₁₁ oxide", "family": "optical oxide films and glasses", "design": {"base": "Ta", "second": "Ge", "second_percent": 33, "third": "Ti", "third_percent": 11, "fourth": null, "fourth_percent": 0}, "nominal_atomic_percent": {"Ge": 10.06, "O": 69.51, "Ta": 17.07, "Ti": 3.35}, "method": "One cell of this glass, which learned potentials quenched from the melt and DFT then relaxed. One cell's values scatter about the glass's. Springs kept the hot anions from pairing. So fast a quench leaves more disorder than a real glass has, and the composition may really crystallise or unmix. VASP then calculated the cells in r²SCAN+rVV10 at one k-point, without spin. A cell counts as relaxed if no force is over 0.15 eV/Å. A learned potential proposes how the ions follow a strain or a field, and directions in which it slides are pinned. That can leave one cell's modulus a fifth too high. The moduli are Voigt's averages, an upper bound. Neighbours are counted within 1.32 times the cation's usual distance to its three nearest anions, and their means are over the cations. The mean bond length averages each kind of bond's median. The formation energy is from the elements' crystals and molecules, whose runs had their own cutoff and k-meshes, with no correction. The electrons' responses are plain r²SCAN's. The spectrum is of independent electrons on a finer mesh, with the empty bands raised by HSE06's shift. Tauc's line is fitted where α is 30,000 to 200,000 per cm, and no gap is given where it ends well below the cells' lowest transitions. The index is at 633 nm, from ε∞ in a finite field, with that spectrum's dispersion.", "check_against_measurements": {"summary": "Against measurements on dense films and bulk glasses of oxides and oxynitrides, this method's mean error, and its root-mean-square error in a change, were: density 1% low and 5% (45 cases); Young's modulus 18% low and 21% (29 cases); index 1% high and 3% (34 cases); dielectric constant κ 3% low and 37% (76 cases); Tauc gap 13% low and 23% (31 cases, and 1 with no value). Over amorphous materials of all sorts, they were 1% high and 2% for 50 bond lengths, and 1% high and 13% for 53 coordination numbers. No formation energy or thermal conductivity was compared.", "properties": {"density": {"bar": "met", "least_change_taken_as_resolved": "12%"}, "Young's modulus": {"bar": "missed, with an error in a change of 21% (23% among films), against a bar of 11% and 64% for predicting no change", "least_change_taken_as_resolved": "26%"}, "refractive index": {"bar": "missed, with an error in a change of 4.1% among films, against a bar of 3.5% and 19% for predicting no change", "least_change_taken_as_resolved": "7%"}, "dielectric constant κ": {"bar": "missed, with an error in a change of 37% (45% among films), against a bar of 15% and 90% for predicting no change", "least_change_taken_as_resolved": "57%"}, "Tauc gap": {"bar": "missed, with an error in a change of 23%, against a bar of 9% and 39% for predicting no change", "least_change_taken_as_resolved": "26%"}, "mean bond length": {"bar": "missed, with an error in a change of 2.7% among films, against a bar of 2% and 22% for predicting no change", "least_change_taken_as_resolved": "4%"}, "mean coordination number": {"bar": "missed, with an error in a change of 13% (15% among films), against a bar of 10% and 69% for predicting no change", "least_change_taken_as_resolved": "17%"}}}, "atoms_in_the_cell": {"Ge": 10, "O": 71, "Ta": 18, "Ti": 3}, "density_g_per_cm3": 5.719, "youngs_modulus_gpa": 74.432, "mean_coordination": 5.032, "mean_bond_length_angstrom": 1.889, "formation_energy_ev_per_atom": -2.641, "static_dielectric_constant": 13.173, "refractive_index": 1.945, "tauc_gap_ev": 4.766, "bulk_modulus_gpa": 56.163, "shear_modulus_gpa": 29.095, "electronic_dielectric_constant": 3.646, "hse06_gap_between_levels_at_gamma_ev": 4.85, "failures": [], "structure_from_the_learned_potential": {"cubic_cell_side_angstrom": 11.553, "positions_angstrom": {"Ge": [[5.017, 5.265, 7.752], [9.129, 1.415, 5.68], [9.882, 8.869, 9.251], [10.106, 2.73, 10.404], [6.095, 1.357, 9.427], [5.906, 10.783, 4.145], [1.266, 4.285, 10.6], [1.301, 7.696, 5.921], [8.6, 9.283, 3.071], [0.093, 1.431, 7.779]], "O": [[8.806, 8.771, 4.746], [6.863, 9.899, 7.673], [3.557, 11.064, 0.304], [3.005, 8.104, 5.883], [7.273, 2.485, 1.907], [5.753, 8.437, 9.686], [8.471, 9.019, 10.276], [7.883, 6.771, 8.367], [9.661, 9.142, 7.534], [3.871, 2.451, 6.042], [1.72, 0.586, 2.031], [3.263, 6.259, 1.994], [10.809, 11.057, 4.869], [2.749, 3.36, 10.679], [1.046, 1.592, 4.439], [9.915, 5.629, 0.031], [10.815, 1.597, 9.312], [1.237, 9.98, 3.384], [4.136, 6.143, 4.429], [9.213, 2.042, 0.164], [3.131, 9.994, 9.262], [1.519, 8.116, 10.078], [10.314, 9.448, 2.632], [4.522, 2.0, 1.473], [6.549, 7.818, 6.044], [5.901, 4.252, 6.666], [1.023, 8.731, 7.405], [6.155, 0.382, 5.477], [0.913, 11.462, 7.946], [0.881, 6.172, 6.707], [5.581, 7.929, 3.449], [8.991, 1.913, 4.031], [6.118, 9.818, 0.266], [5.325, 11.462, 9.91], [8.094, 8.372, 1.67], [1.191, 8.018, 1.416], [6.235, 5.032, 2.971], [10.697, 6.706, 2.554], [10.522, 0.814, 2.26], [4.903, 9.712, 5.099], [11.413, 8.454, 5.136], [3.685, 8.497, 0.115], [0.824, 4.762, 8.997], [8.753, 11.32, 6.27], [4.879, 6.975, 7.452], [3.355, 4.707, 7.807], [11.176, 9.893, 9.798], [4.988, 10.903, 2.669], [7.728, 2.138, 6.477], [1.033, 4.671, 2.567], [1.953, 4.296, 5.255], [11.485, 3.387, 11.343], [1.286, 2.662, 7.421], [3.363, 5.888, 10.682], [7.691, 0.8, 8.932], [7.517, 10.632, 3.365], [3.538, 1.022, 3.856], [5.488, 2.676, 10.328], [10.32, 7.156, 9.405], [1.465, 6.989, 4.088], [10.565, 1.917, 6.493], [9.223, 4.007, 9.548], [5.928, 2.64, 4.19], [7.613, 6.478, 10.909], [5.577, 1.345, 7.708], [1.015, 5.646, 0.168], [9.962, 3.838, 2.235], [3.581, 3.681, 3.33], [5.575, 5.086, 9.373], [5.065, 4.504, 0.89], [5.806, 7.167, 0.843]], "Ta": [[5.144, 6.462, 2.382], [9.18, 2.179, 2.118], [4.526, 9.952, 10.65], [4.448, 4.298, 10.725], [3.612, 0.442, 1.944], [2.299, 7.308, 11.511], [0.315, 8.365, 3.03], [7.168, 8.322, 0.022], [6.583, 8.023, 7.978], [5.648, 3.257, 2.439], [9.013, 5.891, 9.903], [2.467, 5.304, 3.611], [5.774, 2.434, 6.052], [4.805, 7.834, 5.272], [1.627, 4.517, 7.23], [11.043, 5.262, 1.507], [0.374, 0.201, 3.398], [1.306, 9.758, 8.852]], "Ti": [[2.771, 2.398, 4.6], [7.171, 0.061, 7.272], [9.983, 9.649, 5.788]]}}, "structure_relaxed_by_dft": {"cubic_cell_side_angstrom": 11.518, "positions_angstrom": {"Ge": [[4.989, 5.281, 7.749], [9.117, 1.423, 5.648], [9.891, 8.832, 9.22], [10.061, 2.678, 10.366], [6.125, 1.362, 9.446], [5.884, 10.804, 4.137], [1.249, 4.226, 10.577], [1.274, 7.671, 5.89], [8.566, 9.308, 3.052], [0.114, 1.416, 7.736]], "O": [[8.744, 8.779, 4.727], [6.846, 9.884, 7.661], [3.532, 11.027, 0.285], [2.985, 8.086, 5.863], [7.203, 2.442, 1.882], [5.763, 8.397, 9.69], [8.47, 8.992, 10.231], [7.864, 6.722, 8.317], [9.627, 9.12, 7.505], [3.871, 2.429, 6.052], [1.695, 0.637, 2.004], [3.235, 6.234, 1.975], [10.754, 11.069, 4.878], [2.743, 3.312, 10.648], [1.04, 1.579, 4.444], [9.914, 5.642, 11.517], [10.834, 1.562, 9.291], [1.242, 9.962, 3.372], [4.117, 6.133, 4.402], [9.135, 1.979, 0.134], [3.166, 9.932, 9.196], [1.537, 8.074, 10.037], [10.285, 9.462, 2.618], [4.46, 2.02, 1.434], [6.535, 7.773, 6.034], [5.877, 4.293, 6.634], [0.991, 8.688, 7.379], [6.122, 0.405, 5.508], [0.923, 11.404, 7.876], [0.838, 6.148, 6.676], [5.553, 7.922, 3.43], [8.932, 1.921, 4.006], [6.117, 9.81, 0.275], [5.324, 11.43, 9.868], [8.077, 8.372, 1.664], [1.188, 7.994, 1.402], [6.228, 5.009, 2.989], [10.655, 6.69, 2.555], [10.473, 0.796, 2.244], [4.91, 9.706, 5.098], [11.356, 8.442, 5.099], [3.696, 8.46, 0.134], [0.785, 4.707, 8.976], [8.724, 11.299, 6.262], [4.847, 7.0, 7.478], [3.33, 4.717, 7.785], [11.176, 9.861, 9.784], [4.993, 10.893, 2.639], [7.727, 2.158, 6.47], [1.005, 4.628, 2.568], [1.958, 4.281, 5.233], [11.423, 3.35, 11.339], [1.321, 2.632, 7.381], [3.362, 5.847, 10.633], [7.72, 0.806, 8.935], [7.512, 10.687, 3.36], [3.529, 0.993, 3.85], [5.543, 2.657, 10.396], [10.308, 7.113, 9.323], [1.447, 6.96, 4.067], [10.527, 1.963, 6.491], [9.188, 3.962, 9.51], [5.918, 2.616, 4.187], [7.595, 6.446, 10.862], [5.598, 1.402, 7.733], [1.028, 5.598, 0.18], [9.866, 3.825, 2.185], [3.578, 3.66, 3.325], [5.573, 5.028, 9.354], [5.035, 4.529, 0.931], [5.807, 7.149, 0.844]], "Ta": [[5.127, 6.425, 2.37], [9.108, 2.14, 2.084], [4.533, 9.91, 10.619], [4.443, 4.254, 10.717], [3.584, 0.453, 1.919], [2.308, 7.264, 11.479], [0.293, 8.332, 3.01], [7.156, 8.295, 0.003], [6.584, 8.003, 7.959], [5.603, 3.246, 2.449], [8.989, 5.855, 9.835], [2.447, 5.272, 3.59], [5.786, 2.46, 6.058], [4.789, 7.824, 5.248], [1.6, 4.505, 7.208], [10.987, 5.228, 1.496], [0.366, 0.194, 3.382], [1.332, 9.723, 8.813]], "Ti": [[2.77, 2.366, 4.619], [7.163, 0.079, 7.274], [9.937, 9.64, 5.77]]}}, "run_times": ["melt and quench on the learned potential PET-MAD-S 1.6 (with VASP's single points, to correct its pressure), 6 runs (98 to 102 atoms): 4,391 to 10,381 s each on 4 vCPUs (Intel Xeon).", "r²SCAN+rVV10 relaxation in VASP, 6 runs (98 to 102 atoms): 926 to 2,606 s each on 16 vCPUs (AMD EPYC, Intel Xeon).", "r²SCAN response to a field in VASP, 4 runs (98 to 102 atoms): 1,847 to 2,733 s each on 16 vCPUs (AMD EPYC, Intel Xeon).", "r²SCAN+rVV10 force constants in VASP, 4 runs (98 to 102 atoms): 596 to 1,988 s each on 16 vCPUs (AMD EPYC, Intel Xeon).", "r²SCAN+rVV10 elastic constants in VASP, 6 runs (98 to 102 atoms): 1,687 to 3,033 s each on 16 vCPUs (AMD EPYC, Intel Xeon).", "HSE06 levels in VASP, 4 runs (98 to 102 atoms): 312 to 352 s each on 16 vCPUs (AMD EPYC, Intel Xeon).", "r²SCAN optical spectrum in VASP, 4 runs (98 to 102 atoms): 500 to 802 s each on 16 vCPUs (AMD EPYC).", "r²SCAN response to a field in VASP (again, by damped steps, as the Born charges had missed their sum rule), 2 runs (98 to 102 atoms): 2,469 to 2,492 s each on 16 vCPUs (Intel Xeon)."]}